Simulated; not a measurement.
{"formula": "TiCuGe", "space_group": "Pnma", "property": "dilute substitutional solute", "of": {"solute": "As"}, "method": {"name": "r²SCAN supercell, relaxed in a fixed cell and corrected for its strain", "program": "dft", "known_error": "In pure non-magnetic metals, plain r²SCAN missed 22 measured heats of solution by 0.13 eV on average and up to 0.5, 32 changes of volume by 0.6 Å³ and up to 3.8, with transition metals' the worst, and 18 bindings with a vacancy by 0.07 eV and up to 0.2, and all three heats at saturation were 0.3 to 0.7 eV too high; no compound was checked."}, "notes": ["One atom of As took the place of one of Ge or Cu or Ti in a supercell of 48 atoms that repeats every 9.6 Å, and the atoms were relaxed in the fixed cell. Each of three unlike sites was calculated.", "The remaining notes are on the crystal's structure and ground state.", "A real form can lie above another if it is made at high pressure or temperature. DFT can also misrank two forms, as r²SCAN puts rutile above anatase, and hcp Co above bcc."], "values": {"replaces": "Ge", "heat_of_solution_from_its_element_eV": -0.59, "chemical_potential_of_the_replaced_atom_for_that_heat_from_its_element_eV": -0.27, "heat_of_solution_at_saturation_eV": 0.42, "change_of_volume_Å3_per_solute_atom": -0.1}, "structure": {"cell": {"a": 6.263, "b": 3.799, "c": 7.246}, "sites": [["Ti", "4c", 0.0212, 0.25, 0.1847], ["Cu", "4c", 0.1526, 0.25, 0.5672], ["Ge", "4c", 0.2632, 0.25, 0.8832]], "relaxed_in": "r²SCAN", "starting_structure": "a calculated one from the Materials Project"}, "ground_state": {"method": "r²SCAN", "program": "dft", "energy_above_hull_meV_per_atom": 22, "magnetic_order": "none"}, "notes_on_the_results": {"notes": ["Its heat of solution on Ge is −0.59 eV, counted from black As (space group Cmce, not its usual form), so dissolving it gives off heat. That is for the growth of the host that favours the solute most, with a chemical potential, counted from the element at 0 K, of −0.27 eV for Ge, in equilibrium with elemental Cu and solid Ti₅Ge₄ from the Materials Project. The heat would be 1.10 eV on Cu and 1.73 eV on Ti, in the growth that favours each. So those differences needn't be site preferences. The As prefers the site of Ge to that of Cu by 1.74 eV where the host is grown poorest in Ge, the site of Ge to that of Cu by 1.41 eV where it is poorest in Cu, and the site of Ge to that of Cu by 1.47 eV where it is poorest in Ti. At saturation the heat on Ge is 0.42 eV, with chemical potentials, counted from the elements at 0 K, of −0.74 eV for As and 0.00 eV for Ge, in equilibrium with elemental Cu and solid TiAs from the Materials Project. The higher the heat at saturation, the less dissolves.", "With the As on Ge, relaxing moves the nearest atoms: 4 Cu by 0.01 Å outwards; 5 Ti by 0.01 Å inwards. The As ends 0.02 Å off the site, and as nearest neighbours has 4 Cu at 2.40 to 2.48 Å and 5 Ti at 2.64 to 2.72 Å. By the cell's stress and the host's bulk modulus, each atom of As would hardly change the crystal's volume, by −0.1 Å³. This state has no moments, and no run started with one on the solute.", "On Cu the As would change the volume by +7.4 Å³, and has 4 Ge at 2.45 to 2.82 Å and 5 Ti at 2.59 to 2.83 Å. On Ti it would change the volume by +8.2 Å³, ends 0.62 Å off the site, and has 3 Ge at 2.46 to 2.71 Å, 3 Cu at 2.70 to 2.72 Å and 2 Ti at 2.79 Å.", "No site between the atoms was calculated. Each cell was relaxed again after the As had been pushed 0.3 Å off its place, so that no symmetry could hold it. That gained no more than 0.02 eV. A lower form may still have been missed. Zero-point motion and the entropy of vibrations are left out.", "The remaining notes are on the crystal's structure and ground state.", "The crystal lies 22 meV per atom above another structure of this formula, one built by analogy with a form of HfCuGe, in space group I4/mmm."]}, "run_times": {"this_property": ["Choice of a supercell: 2 s on 16 vCPUs (AMD EPYC).", "r²SCAN single point (12 atoms, 864 k-points): 95 s on 4 vCPUs (AMD EPYC 7R43).", "r²SCAN single point, 8 runs: from 14 s (12 atoms, 864 k-points) to 2.0 min (48 atoms, 6×6×6 k-mesh) on 16 vCPUs (AMD EPYC), summing to 9.8 min.", "r²SCAN relaxation in a fixed cell, 9 runs (48 atoms, 3×3×3 k-mesh): from 30 s (4 steps) to 98 s (6 steps) on 16 vCPUs (AMD EPYC), summing to 7.9 min.", "Together these used 4.8 vCPU-hours.", "Its runs, timed or not, include those on the perfect crystal, but not any shared ones behind its elements' energies and its competing phases."]}}